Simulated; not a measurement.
{"series": "Exchange of NMe2 in M(NMe2)4 with H2S, in the gas", "what_changes": "the central atom, M", "about": "These values are gathered from the members' own records, and the series may have further members that aren't given here. A pair of members is compared in the methods that have both. The methods disagree on it if two put it in opposite orders, each by more than any stated margin, and it's otherwise too close to tell if one is within that margin. Signs are counted likewise. A percentage is null where the mean size is within the margin. Agreement between methods doesn't show that they're right.", "quantities": [{"quantity": "the reaction's enthalpy at 298 K, in kJ/mol", "methods_and_checks": ["Single points, in Gaussian bases, on PBE0-D3(BJ) structures, with shared vibrational and spin–orbit terms. CCSD(T) is in a triple-zeta basis, with MP2's correction to quadruple zeta. A member may never have been made. The check that follows covers only the members that are marked as within it. On 30 measured exchange enthalpies (nearly all the mean, per ligand, of replacing all of a centre's halides, methyls or hydrides with HF or water), ωB97M-V is off by a mean of 5 kJ/mol (11%), and passes the marks that were set beforehand."], "members": [{"member": "Ti(NMe2)4", "ωB97M-V": -34.9, "PBE0-D3(BJ)": -39.6, "r²SCAN-D4": -38.5, "ωB97M(2)": -40.0, "CCSD(T)": -32.9}, {"member": "Zr(NMe2)4", "ωB97M-V": -45.3, "PBE0-D3(BJ)": -49.5, "r²SCAN-D4": -48.8, "ωB97M(2)": -47.5, "CCSD(T)": -44.7}, {"member": "Hf(NMe2)4", "ωB97M-V": -40.3, "PBE0-D3(BJ)": -45.2, "r²SCAN-D4": -43.8, "ωB97M(2)": -41.3, "CCSD(T)": -39.2}, {"member": "Si(NMe2)4", "ωB97M-V": 7.0, "PBE0-D3(BJ)": -3.0, "r²SCAN-D4": 1.0, "ωB97M(2)": 4.8, "CCSD(T)": 6.8}, {"member": "Ge(NMe2)4", "ωB97M-V": -30.4, "PBE0-D3(BJ)": -40.3, "r²SCAN-D4": -36.7, "ωB97M(2)": -30.9, "CCSD(T)": -27.4}, {"member": "Sn(NMe2)4", "ωB97M-V": -60.8, "PBE0-D3(BJ)": -69.1, "r²SCAN-D4": -66.7, "ωB97M(2)": -61.1, "CCSD(T)": -58.0}], "agreement": {"margin": 4.0, "all methods": {"on_each_member's_sign": {"agree": 5, "disagree": 0, "too_close_to_tell": 1}, "on_each_pair's_order": {"agree": 13, "disagree": 0, "too_close_to_tell": 2}}, "PBE0-D3(BJ) against ωB97M-V": {"on_each_member's_sign": {"agree": 5, "disagree": 0, "too_close_to_tell": 1}, "on_each_pair's_order": {"agree": 14, "disagree": 0, "too_close_to_tell": 1}, "mean_difference": -7.0, "mean_absolute_difference_as_percent_of_the_mean_size": 19.2, "mean_absolute_difference_in_changes_between_members_as_percent_of_their_mean_size": 12.3}, "r²SCAN-D4 against ωB97M-V": {"on_each_member's_sign": {"agree": 5, "disagree": 0, "too_close_to_tell": 1}, "on_each_pair's_order": {"agree": 14, "disagree": 0, "too_close_to_tell": 1}, "mean_difference": -4.8, "mean_absolute_difference_as_percent_of_the_mean_size": 13.2, "mean_absolute_difference_in_changes_between_members_as_percent_of_their_mean_size": 6.1}, "ωB97M(2) against ωB97M-V": {"on_each_member's_sign": {"agree": 6, "disagree": 0}, "on_each_pair's_order": {"agree": 14, "disagree": 0, "too_close_to_tell": 1}, "mean_difference": -1.88, "mean_absolute_difference_as_percent_of_the_mean_size": 5.2, "mean_absolute_difference_in_changes_between_members_as_percent_of_their_mean_size": 7.8}, "CCSD(T) against ωB97M-V": {"on_each_member's_sign": {"agree": 6, "disagree": 0}, "on_each_pair's_order": {"agree": 15, "disagree": 0}, "mean_difference": 1.55, "mean_absolute_difference_as_percent_of_the_mean_size": 4.4, "mean_absolute_difference_in_changes_between_members_as_percent_of_their_mean_size": 6.0}}}, {"quantity": "the saddle point's enthalpy over the separate reactants at 298 K, in kJ/mol", "methods_and_checks": ["Single points, in Gaussian bases, on PBE0-D3(BJ) structures, with shared vibrational and spin–orbit terms. CCSD(T) is in a triple-zeta basis, with MP2's correction to quadruple zeta. A member may never have been made. The check that follows covers only the members that are marked as within it. A check on 9 measured activation energies (of β-hydride elimination from alkyls of B, Al and Ga, and of the decay of SiH4, Si2H6 and GeH4) missed its marks, as only 5 gave a saddle in PBE0. With ωB97M-V added for such saddles, 9 of the same cases give one, and ωB97M-V is off by a mean of 10 kJ/mol (6.3%), and most on Si2H6, whose saddle lies under its products. Its changes between like molecules are 83% off, and too few are clear for a verdict. Any complex of the two reactants isn't calculated here. Where a Lewis acid meets a base such as NH3 or H2O, the barrier from their complex can be higher by 100 kJ/mol or more."], "members": [{"member": "Ti(NMe2)4", "ωB97M-V": 5.1, "PBE0-D3(BJ)": -10.5, "r²SCAN-D4": -12.6, "ωB97M(2)": 2.0, "CCSD(T)": 0.8}, {"member": "Zr(NMe2)4", "note": "The saddle lies below the separate reactants, which first bind to each other.", "ωB97M-V": -2.0, "PBE0-D3(BJ)": -14.8, "r²SCAN-D4": -14.7, "ωB97M(2)": -3.0, "CCSD(T)": -4.6}, {"member": "Hf(NMe2)4", "note": "The saddle lies below the separate reactants, which first bind to each other.", "ωB97M-V": -0.1, "PBE0-D3(BJ)": -12.5, "r²SCAN-D4": -14.3, "ωB97M(2)": -1.7, "CCSD(T)": -2.2}, {"member": "Ge(NMe2)4", "ωB97M-V": 61.0, "PBE0-D3(BJ)": 49.9, "r²SCAN-D4": 47.8, "ωB97M(2)": 61.6, "CCSD(T)": 63.3}, {"member": "Sn(NMe2)4", "note": "The saddle lies below the separate reactants, which first bind to each other.", "ωB97M-V": -2.4, "PBE0-D3(BJ)": -19.6, "r²SCAN-D4": -20.6, "ωB97M(2)": -2.4, "CCSD(T)": -3.4}], "agreement": {"margin": 4.0, "all methods": {"on_each_member's_sign": {"agree": 1, "disagree": 1, "too_close_to_tell": 3}, "on_each_pair's_order": {"agree": 5, "disagree": 0, "too_close_to_tell": 5}}, "PBE0-D3(BJ) against ωB97M-V": {"on_each_member's_sign": {"agree": 1, "disagree": 1, "too_close_to_tell": 3}, "on_each_pair's_order": {"agree": 6, "disagree": 0, "too_close_to_tell": 4}, "mean_difference": -13.8, "mean_absolute_difference_as_percent_of_the_mean_size": 97.9, "mean_absolute_difference_in_changes_between_members_as_percent_of_their_mean_size": 11.5}, "r²SCAN-D4 against ωB97M-V": {"on_each_member's_sign": {"agree": 1, "disagree": 1, "too_close_to_tell": 3}, "on_each_pair's_order": {"agree": 5, "disagree": 0, "too_close_to_tell": 5}, "mean_difference": -15.2, "mean_absolute_difference_as_percent_of_the_mean_size": 107.6, "mean_absolute_difference_in_changes_between_members_as_percent_of_their_mean_size": 11.6}, "ωB97M(2) against ωB97M-V": {"on_each_member's_sign": {"agree": 1, "disagree": 0, "too_close_to_tell": 4}, "on_each_pair's_order": {"agree": 6, "disagree": 0, "too_close_to_tell": 4}, "mean_difference": -1.02, "mean_absolute_difference_as_percent_of_the_mean_size": 8.9, "mean_absolute_difference_in_changes_between_members_as_percent_of_their_mean_size": 6.7}, "CCSD(T) against ωB97M-V": {"on_each_member's_sign": {"agree": 1, "disagree": 0, "too_close_to_tell": 4}, "on_each_pair's_order": {"agree": 6, "disagree": 0, "too_close_to_tell": 4}, "mean_difference": -1.54, "mean_absolute_difference_as_percent_of_the_mean_size": 17.4, "mean_absolute_difference_in_changes_between_members_as_percent_of_their_mean_size": 11.1}}}]}